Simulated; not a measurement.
{"formula": "Ca3SiO", "space_group": "Imma", "property": "a calculation that gave no result", "of": {"calculation": "band gap's change with temperature"}, "method": {"name": "the non-adiabatic theory of Allen, Heine and Cardona, with r²SCAN's electrons and harmonic phonons from displaced atoms in a supercell", "program": "VASP 6.6.1, and our DFT code for the ground state and the response to a field"}, "notes": ["The remaining notes are on the crystal's structure and ground state.", "A measured crystal that otherwise matches it is reported with a distortion to a lower symmetry, which the calculated one lacks."], "caution": "Some of these results are doubtful; see the notes after them.", "structure": {"cell": {"a": 6.637, "b": 9.388, "c": 6.66}, "sites": [["Ca", "4e", 0, 0.25, 0.0368], ["Ca", "8g", 0.25, 0.5185, 0.25], ["Si", "4e", 0, 0.25, 0.5011], ["O", "4a", 0, 0, 0]], "relaxed_in": "r²SCAN", "starting_structure": "a calculated one from the Materials Project"}, "ground_state": {"method": "r²SCAN", "program": "our DFT code", "energy_above_hull_meV_per_atom": 0, "magnetic_order": "none"}, "notes_on_the_results": {"notes": ["In r²SCAN it has an imaginary phonon, of 1i meV, away from Γ, so there are no harmonic vibrations to average over. So soft a mode depends on the functional and the meshes, and needn't mean that the crystal distorts.", "The gap is narrower than any on which the supercell's one wave vector has been tested, so that may screen the vibrations wrongly.", "The remaining notes are on the crystal's structure and ground state.", "In r²SCAN, a gap as narrow as this crystal's is often half the real one, or less."]}, "run_times": {"this_calculation": ["Our DFT code, r²SCAN single point (10 atoms, 192 k-points): 11 s on 4 vCPUs (Intel Xeon).", "Our DFT code, r²SCAN DFPT permittivity and Born charges with their ground state (10 atoms, 192 k-points, 1,960-point k-mesh for the field's response in a reduced basis): 15 min on 16 vCPUs (AMD EPYC).", "The learned potential PET-OMAD, relaxation, and quasi-harmonic phonons in supercells (10-atom unit cell): 60 s on 4 vCPUs (Intel Xeon).", "The learned potential PET-MAD, relaxation, and quasi-harmonic phonons in supercells (10-atom unit cell): 70 s on 4 vCPUs (Intel Xeon)."]}}